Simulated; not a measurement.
{"formula": "CaTiO3", "space_group": "Pnma", "property": "point defect", "of": {"defect": "Er on Ca's site"}, "method": {"name": "HSE06 supercell at one k-point, with the atoms held where r²SCAN left them after a search in PBEsol, and corrected for its size, with the 4f electrons of Er held in the core, as many as Er³⁺ has", "program": "VASP 6.6.1, with our DFT code for the band gap and the permittivities, and pydefect 0.10.1 for the correction", "known_error": "This sort of defect wasn't checked systematically, but donors' levels deeper than 0.1 eV were 0.3 eV from measured ones on average, and anion vacancies' 0.5 eV; any level at which the 4f shell of Er gains or loses an electron is missing, and so is any charge that needs one."}, "notes": ["Charges from +1 to −1 were calculated, in a supercell of 80 atoms whose images lie 10.7 Å apart. There, at one mean-value k-point, away from Γ, VASP relaxed eight defect structures with PBEsol, and then, with r²SCAN, the best at each charge that the defect held. A relaxation stops, often at its first step in the second functional, once it is predicted to gain under 4 meV more in the first or 8 meV in the second, and that gain is counted. One that runs out of steps may have up to 50 meV left. The size correction (after Kumagai and Oba) uses a static permittivity taken as over 200. In our DFT code's perturbation theory with r²SCAN a polar vibration is imaginary, at 34i cm⁻¹, so the crystal has no static permittivity of its own, and that vibration is taken as real and very soft.", "Only the nearest neighbours are listed, so longer bonds may be left out.", "A shallow level's depth isn't the hybrid's own, since the model takes its mass and permittivity from the study in r²SCAN. In such a compound of Ti, HSE06's gap may be too wide as well as too narrow, and the levels' depths err with it.", "The remaining notes are on the crystal's structure and ground state.", "The gap in r²SCAN is typically 20 to 30% too narrow, by our tests."], "caution": "Some of these results are doubtful; see the notes after them.", "structure": {"cell": {"a": 5.451, "b": 7.624, "c": 5.362}, "sites": [["Ca", "4c", 0.042, 0.25, 0.4913], ["Ti", "4a", 0, 0, 0], ["O", "4c", 0.481, 0.25, 0.5768], ["O", "8d", 0.21, 0.5403, 0.7094]], "relaxed_in": "r²SCAN", "starting_structure": "a measured one from the Crystallography Open Database"}, "values": {"host_band_gap_eV": 3.92, "stable_charges": [1, 0], "further_charges_may_be_stable": true, "transition_levels": [{"charges": "+1/0", "above_valence_band_eV": 3.92, "below_conduction_band_eV": 0.0, "kind": "shallow donor"}]}, "ground_state": {"method": "r²SCAN", "program": "our DFT code", "energy_above_hull_meV_per_atom": 0, "magnetic_order": "none"}, "notes_on_the_results": {"notes": ["By its imaginary polar vibration the perfect crystal would distort at 0 K, and these numbers are for the undistorted form.", "VASP then ran HSE06 on two of the defect's structures and on the perfect cell, with the atoms held. Those are the states that were stable in r²SCAN or might become so, and the hybrid hasn't tested any other charge. The valence-band top is the perfect cell's highest level, moved by r²SCAN's step from its k-point to the true top, and the gap of 3.9 eV is HSE06's by our DFT code.", "As the Fermi level rises through the gap, the defect's charge goes from +1 to 0. (+1/0) is shallow: no deeper state of its electron was found, and a hydrogen-like model with a calculated band mass of 0.87 free-electron masses binds it by under 0.01 eV. No negative state was found to be stable in the gap.", "Counting from the valence-band top, the study from r²SCAN's energies, in the same gap, has (+1/0) shallow, under 0.01 eV from the conduction-band bottom by a hydrogen-like model.", "At a charge of +1, it has 8 O at 2.27 to 2.59 Å, where Ca had 8 O at 2.34 to 2.67 Å.", "In HSE06 some of the charge is in a band at a charge of 0, so that state is left out.", "The 4f electrons of Er are held in the core, so any band edge, level or trapping that they would bring is left out. At a charge of −1 the extra electrons spread widely from each of the search's usual starting structures that settled in PBEsol, whose conduction band lies too low. So four distorted starting structures were relaxed again at a k-point where that band lies 0.23 eV higher. None gave a settled structure with those electrons localised in the gap. A DX centre isn't ruled out.", "These further numbers aren't settled. A state at a charge of 0 isn't counted, since some of the charge is in a band. If it is counted, then by HSE06's own states, at +1 and 0, (+1/0) lies 0.08 eV inside the conduction band. The energy of so spread an electron depends on the cell. At its one k-point, the perfect crystal's lowest empty level lies 0.22 eV above the conduction-band bottom, and the electron gains up to 0.15 eV by exchange with itself."]}, "run_times": {"this_property": ["Our DFT code, r²SCAN single point (20 atoms, 36 k-points): 8 s on 4 vCPUs (AMD EPYC).", "Our DFT code, HSE06 single point with band energies (20 atoms, 54 k-points, bands at 3 k-points): 67 s on 16 vCPUs (AMD EPYC).", "Our DFT code, r²SCAN single point with band energies (20 atoms, 96 k-points, bands at 4 k-points): 17 s on 4 vCPUs (AMD EPYC).", "Our DFT code, r²SCAN DFPT Γ-point phonons, permittivity and Born charges with their ground state (20 atoms, 72 k-points, further k-points of its own for the field's response): 75 s on 16 vCPUs (AMD EPYC).", "Our DFT code, r²SCAN DFPT Γ-point phonons with their ground state (20 atoms, 280 k-points): 2.1 min on 16 vCPUs (AMD EPYC).", "pydefect, finite-size charge corrections, 11 runs: 1 to 2 s each on 4 vCPUs, summing to 21 s.", "Its runs, timed or not, include those on the perfect crystal, and the semilocal search for the defect's structures."]}}